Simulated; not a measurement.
{"formula": "Y4GaSn", "space_group": "C2/c", "property": "magnetic ground state among collinear orders", "method": {"name": "r²SCAN", "program": "dft", "known_error": "On metals with no moment on V to Ni or in an f shell in our tests, it told rightly whether a magnet has a net moment or is an antiferromagnet in 4 of 7, gave moments to 7 of 18 that have no magnetic order, and made weak magnets' moments several times too large. Its competing phases and elements may have used any of our builds. Put on one zero, their energies agreed within 0.13 meV per atom in nine of ten, but about one magnetic run in fifty ended in another state."}, "notes": ["The moments are spins alone, and a site's is that within a sphere whose radius is about 0.4 of its atom's shortest bond.", "A label such as Y1 counts that element's sites, in the structure's order.", "The values with spin–orbit coupling rest on a further run, with no atom moved and the spins started along c. All the others leave it out.", "The polarisation is averaged over about 0.1 eV.", "r²SCAN can give a metal moments that are too large, or that the real one lacks, and can choose the wrong order."], "caution": "Some of these results are doubtful; see the notes after them.", "values": {"magnetic_order": "ferromagnetic", "kind_of_order_is_decided_in_this_method": true, "net_moment_μB_per_formula_unit": 1.87, "magnetisation_T": 0.13, "site_moments_μB": {"Y1": 0.21, "Y2": 0.18, "Ga": -0.03, "Sn": -0.07}, "spin_polarisation_at_fermi_level_percent": 52, "with_spin_orbit": {"sizes_of_spin_moments_μB": {"Y": 0.2}, "net_spin_moment_μB_per_formula_unit": 1.94}, "without_it_on_the_same_k_points": {"sizes_of_spin_moments_μB": {"Y": 0.2}, "net_spin_moment_μB_per_formula_unit": 1.94}, "list_of_orders": [{"order": "parallel spins", "energy_meV_per_magnetic_atom": 0}, {"order": "spins opposed in all of the Y2–Y2 pairs at 3.73 Å and all of the Y1–Y1 pairs at 5.24 Å (0.2 μB on only half of the Y)", "energy_meV_per_magnetic_atom": 5.8}, {"order": "no moments", "energy_meV_per_magnetic_atom": 26}]}, "structure": {"cell": {"a": 9.006, "b": 13.635, "c": 6.228, "beta": 116.33}, "sites": [["Y", "8f", 0.1148, 0.1799, 0.0738], ["Y", "8f", 0.2057, 0.425, 0.3157], ["Ga", "4e", 0, 1.0013, 0.25], ["Sn", "4e", 0, 0.6231, 0.25]], "relaxed_in": "r²SCAN", "starting_structure": "a calculated one from the Alexandria database"}, "ground_state": {"method": "r²SCAN", "program": "dft", "energy_above_hull_meV_per_atom": 87}, "notes_on_the_results": {"notes": ["By their coarse meshes of k-points, the list's energies can be several meV off.", "This is the lowest state found from 17 collinear starts. The list's distances and energies, per Y, are from rougher runs with fewer k-points, on the structure relaxed from parallel spins. With the two compared states relaxed and with the full k-points, the best other state (spins opposed in all of the Y1–Y1 pairs at 5.24 Å) lies 5.2 meV per Y higher."]}}